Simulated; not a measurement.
{"formula": "Ti3GaC2", "space_group": "P6_3/mmc", "property": "lattice thermal conductivity", "of": {"temperature_K": 300}, "method": {"name": "the phonons' Boltzmann equation with three-phonon, four-phonon and isotope scattering but none by electrons, and wave-like tunnelling between branches, on forces from r²SCAN", "program": "The DFT code, phono3py 4.13 and FourPhonon 1.3, with our own scripts for the force constants", "known_error": "In our test on six metals, against the lattice's part in published calculations that have the electrons' scattering, three came within 15% and three were about 2 to 4 times too high, and four carbides and nitrides that we checked for their high values were 4 to 9 times too high."}, "notes": ["The crystal is taken as perfectly ordered, and any mixing of its elements on one kind of site, as in a solid solution, would usually lower the conductivity, and greatly if their masses differ widely.", "The conductivity is a mean over directions, for the perfect lattice as it is at 0 K, whether or not that survives to this temperature.", "The force constants were fitted to the forces in 62 randomly displaced supercells, without the long-range forces of Born charges, which need a gap.", "In r²SCAN the crystal has no gap, or one of under 0.1 eV. Heat that electrons carry, which is most of a good metal's, is left out, and so is their scattering of phonons. In our test, InAs, InSb and black phosphorus, whose calculated gaps are under 0.1 eV, came within 13% of their measured conductivities. Cu, TiC and θ-TaN came within 15% of the lattice's part in published calculations that have that scattering, but W was 4 times as high. Al was about 2 to 3.5 times as high as published even without it.", "The strongest bonds set the cubic forces' share, which says little of a loosely held atom.", "The carriers' medians are weighted by the heat that each mode carries, and that of the free path needn't be the product of the other two. These medians follow whichever modes still carry the heat, so more scattering can raise them.", "Branches are counted from the lowest at each wavevector.", "The phonons' mesh has 675 wavevectors, and a listed mode's share of the heat is that of all its equivalent wavevectors together. The modes nearest Γ also stand for the longer waves that the mesh misses, so their shares, and those of the lowest frequencies, depend on the mesh.", "Tunnelling between branches is in the conductivity, and is left out of the shares of the heat and of the medians. Tunnelling isn't calculated again for any figure in grains, with one isotope or without four-phonon scattering.", "The grains' walls are taken to scatter every phonon.", "The heat capacity and the diffusivity too are the vibrations' alone.", "The supercells' electrons are smeared by 0.2 eV, which weakens any anomaly that comes from the Fermi surface.", "Wavevectors q are in the reciprocal axes of the conventional cell."], "structure": {"cell": {"a": 3.078, "c": 18.247}, "sites": [["Ti", "2a", 0, 0, 0], ["Ti", "4f", "1/3", "2/3", 0.1296], ["Ga", "2b", 0, 0, 0.25], ["C", "4f", "1/3", "2/3", 0.5709]], "relaxed_in": "r²SCAN", "starting_structure": "a calculated one from the Materials Cloud three-dimensional crystals database, as copied in the data set Massive Atomic Diversity"}, "values": {"conductivity_W_per_m_K": 17, "conductivity_by_axis_W_per_m_K": {"a": 20, "b": 20, "c": 11}, "isotopically_pure_conductivity_W_per_m_K": 17, "conductivity_in_100_nm_grains_W_per_m_K": 10, "lattice_thermal_diffusivity_mm2_per_s": 6.6, "isochoric_heat_capacity_MJ_per_m3_K": 2.51, "heat_carriers": {"median_free_path_nm": 34, "median_speed_km_per_s": 4.0, "median_lifetime_ps": 8.6, "percent_of_heat_capacity_that_carries_half_the_heat": 1.8}, "frequency_below_which_heat_is_carried_cm-1": {"50%": 123, "90%": 263}, "percent_of_heat_by_frequency_cm-1": {"0 to 50": 18, "50 to 100": 25, "100 to 150": 16, "150 to 200": 9, "200 to 250": 18, "250 to 300": 9, "over 300": 5}, "percent_of_heat_by_branch": {"1": 14, "2": 12, "3": 12, "4": 2, "5": 8, "6": 4, "7 to 36": 47}, "modes_that_carry_the_most_heat": [{"branch": 1, "at": "q = (1/15, 0, 1/3)", "equivalent_wavevectors": 12, "frequency_cm-1": 51, "speed_km_per_s": 4.4, "lifetime_ps": 67, "percent_of_heat": 6.2}, {"branch": 3, "at": "q = (0, 0, 1/3)", "equivalent_wavevectors": 2, "frequency_cm-1": 47, "speed_km_per_s": 7.5, "lifetime_ps": 120, "percent_of_heat": 5.2}, {"branch": 3, "at": "q = (1/15, 0, 0)", "equivalent_wavevectors": 6, "frequency_cm-1": 65, "speed_km_per_s": 6.4, "lifetime_ps": 41, "percent_of_heat": 4.9}, {"branch": 2, "at": "q = (1/15, 0, 0)", "equivalent_wavevectors": 6, "frequency_cm-1": 42, "speed_km_per_s": 4.7, "lifetime_ps": 71, "percent_of_heat": 4.6}, {"branch": 1, "at": "q = (1/15, 0, 0)", "equivalent_wavevectors": 6, "frequency_cm-1": 41, "speed_km_per_s": 5.0, "lifetime_ps": 49, "percent_of_heat": 3.6}, {"branch": 2, "at": "q = (1/15, 0, 1/3)", "equivalent_wavevectors": 12, "frequency_cm-1": 51, "speed_km_per_s": 4.5, "lifetime_ps": 37, "percent_of_heat": 3.6}, {"branch": 5, "at": "q = (1/15, 0, 1/3)", "equivalent_wavevectors": 12, "frequency_cm-1": 78, "speed_km_per_s": 6.4, "lifetime_ps": 13, "percent_of_heat": 2.4}, {"branch": 1, "at": "q = (0, 0, 1/3)", "equivalent_wavevectors": 2, "frequency_cm-1": 30, "speed_km_per_s": 4.8, "lifetime_ps": 130, "percent_of_heat": 2.2}], "heat_capacity_weighted_anharmonic_linewidth_percent_of_frequency": 0.76, "cubic_forces_at_classical_thermal_displacements_percent_of_harmonic": 12, "four_phonon_percent_of_heat_carrying_phonons_scattering": 5, "tunnelling_percent_of_conductivity": 1}, "ground_state": {"method": "r²SCAN", "program": "dft", "energy_above_hull_meV_per_atom": 0, "magnetic_order": "none"}, "notes_on_the_results": {"notes": ["The conductivity would be 7% higher without four-phonon scattering, and 2% lower in the relaxation-time approximation.", "Our own correction for the longest sound waves, which phono3py's mesh samples poorly, gives 13% of the conductivity.", "A separate calculation of its harmonic spectrum, by frozen waves, found no imaginary mode at its own wavevectors."]}, "run_times": {"this_property": ["Drawing of randomly displaced supercells: 1 s on 4 vCPUs (AMD EPYC).", "r²SCAN single point, 66 runs: from 16 s (36 atoms, 48 k-points) to 96 s (60 atoms, 30 k-points) on 16 vCPUs, summing to 56 min.", "phono3py and FourPhonon, phonon Boltzmann transport with three-phonon scattering and randomly sampled four-phonon processes, after a fit of force constants to given forces (12 atoms, 675 three-phonon q-points): 2.7 min on 16 vCPUs (AMD EPYC).", "Together these used 16 vCPU-hours."]}}